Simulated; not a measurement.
{"material": "amorphous Al₅₉Sr₂₉Hf₁₂ oxide", "nominal_atomic_percent": {"Al": 24.43, "Hf": 4.97, "O": 58.59, "Sr": 12.01}, "how_its_cells_were_made": "The learned potential PET-MAD-S 1.6 cooled 6 melts of about 100 atoms (starting temperature 3300 to 3800 K) at 73 to 83 K/ps, with its pressure corrected to DFT's, to 45% of their starting temperature, and then to 300 K in a few ps. VASP, in r²SCAN+rVV10 without spin, then relaxed each glass's atoms and volume at 0 K. Springs kept the hot anions from pairing. So fast a quench leaves more disorder than a real glass has, and the composition may really crystallise or unmix.", "cells": 6, "density": {"method": "The volume that VASP's r²SCAN+rVV10 gave after the learned potential's quench.", "known_error": "It was 4% from the measured density (root mean square) in 45 oxide glasses and dense films.", "g_per_cm3": 4.39}, "thermal_conductivity": {"method": "Calculated by the harmonic theory of Allen and Feldman, in r²SCAN+rVV10 without spin, by our plane-wave PAW DFT code. That relaxed each cell's atoms again at its volume, to 0.003 eV/Å, and found its force constants by perturbation theory, at 500 eV and Γ. They were interpolated to 4×4×4 wavevectors, with the long-ranged forces of the Born charges. A mode's diffusivity sums its couplings to the others by the heat flux, and we gave that sum's delta function a Gaussian's standard deviation of 1.2 meV, which is four spacings of the lower half of the modes. The modes have Bose–Einstein statistics, and the structure is frozen at every temperature. Anharmonicity, the long free paths of sound waves, any electrons' heat and a film's interfaces are left out.", "known_error": "It usually reads low, and it failed its check on films. For about 55 bulk oxide glasses at room temperature, it gave a median 0.8 of the measured value, and 0.65 to 1.1 for eight in ten. About a quarter of those were measured as diffusivities, which we multiplied by our own heat capacities. For 19 oxide and nitride films the median was 0.8 too, but that range was 0.5 to 1.6, and it predicted the changes between one laboratory's films no better than assuming none. In–Zn and In–Ga–Zn oxides read 0.45 to 0.75, and no oxide of Hf or Zr could be checked. Other temperatures are nearly unchecked, and the cold values can be much lower still, as Si₃N₄'s was at 100 K.", "numerical_tests": "In tests on three to fourteen oxide cells each, other k-points, a higher cutoff or HSE06 moved the value at 300 K by under 2%. Twice the atoms moved Al₂O₃'s by 2%, and SiO₂'s by −1 ± 8%. VASP's force constants, with our own sum, agreed within 3% in two cells.", "at_300_k_w_per_m_k": 0.805, "its_standard_error_over_the_cells": 0.01, "by_cell_at_300_k_w_per_m_k": {"1": 0.812, "2": 0.846, "3": 0.758, "4": 0.831, "5": 0.802, "6": 0.784}, "thermal_diffusivity_at_300_k_mm2_per_s": 0.366, "by_temperature_w_per_m_k": {"100 K": 0.391, "150 K": 0.549, "200 K": 0.663, "250 K": 0.745, "300 K": 0.805, "400 K": 0.883, "500 K": 0.927, "600 K": 0.954}}, "minimum_thermal_conductivity": {"method": "Cahill and Pohl's formula, for comparison, with the speeds of sound from Voigt's averages of VASP's r²SCAN+rVV10 elastic constants. For those a learned potential proposed how the ions follow a strain.", "known_error": "For about 75 oxides and nitrides, the value at 300 K was a median 1.0 times the measured one, and 0.7 to 1.6 for eight in ten. Such cells' Young's moduli average about a fifth under the measured ones, so the speeds are probably a tenth low.", "longitudinal_and_transverse_speeds_km_per_s": [5.58, 3.01], "at_300_k_w_per_m_k": 1.0, "at_high_temperature_w_per_m_k": 1.1}, "thermodynamics": {"method": "Our harmonic sums over the same r²SCAN+rVV10 modes of our DFT code, at constant volume.", "known_error": "They weren't checked against measurements. They leave out anharmonicity, expansion, the glass transition and the configurational entropy.", "heat_capacity_j_per_g_k": {"100 K": 0.201, "150 K": 0.303, "200 K": 0.385, "250 K": 0.451, "300 K": 0.501, "400 K": 0.569, "500 K": 0.609, "600 K": 0.635}, "vibrational_entropy_at_300_k_j_per_k_and_mole_of_atoms": 18.3, "zero_point_energy_mev_per_atom": 76.8}, "vibrations": {"method": "Our sums over the same harmonic r²SCAN+rVV10 modes and Allen–Feldman diffusivities of our DFT code, with the cells pooled. A participation ratio is 1 where all atoms share a mode's energy equally.", "known_error": "They weren't checked against measurements. In four cells of various glasses, VASP's wavenumbers agreed within about 5 cm⁻¹ (root mean square). So small a cell describes the lowest band poorly, and overstates a localised mode's participation ratio.", "columns": ["per cent of the modes", "their mean diffusivity in mm²/s", "per cent of the conductivity at 300 K", "their mean participation ratio at Γ", "per cent of the infrared intensity at Γ, by the Born charges of every cell"], "by_wavenumber_per_cm": {"0 to 100": [8.5, 0.574, 18.5, 0.17, 1.2], "100 to 200": [16.8, 0.41, 25.4, 0.3, 5.2], "200 to 300": [15.0, 0.381, 19.5, 0.45, 7.5], "300 to 400": [13.5, 0.37, 15.3, 0.4, 11.3], "400 to 500": [11.2, 0.301, 9.0, 0.36, 11.3], "500 to 600": [8.7, 0.243, 4.7, 0.29, 12.6], "600 to 700": [8.5, 0.212, 3.3, 0.25, 17.2], "700 to 800": [8.3, 0.197, 2.4, 0.21, 18.3], "800 to 900": [6.8, 0.204, 1.6, 0.16, 11.2], "900 to 1000": [2.4, 0.14, 0.3, 0.06, 3.9], "1000 to 1100": [0.1, 0.047, 0.0, 0.02, 0.2]}}, "dielectric_response": {"method": "Perturbation theory in r²SCAN+rVV10 by our DFT code, on a shifted 2×2×2 mesh, with the ions' part from the harmonic modes at Γ. One soft mode can dominate that part in a cell, so these are medians over every cell.", "known_error": "These weren't themselves checked against measurements. In 356 oxide cells both constants were a median 2% above those of a method in VASP, whose static constant erred by about 25% against measured oxides. That one was 1.6 to 1.8 times too high for five of nine films with much La or Zr, and only 0.4 to 0.6 of the four highest measured constants, those of Nb₂O₅, SrTa₂O₆, LaLuO₃ and a bismuth borate.", "electronic_dielectric_constant": 3.01, "static_dielectric_constant": 10.4, "mean_born_charges_e": {"Al": 2.62, "Hf": 4.32, "O": -1.97, "Sr": 2.46}}, "run_times": ["r²SCAN+rVV10 relaxation, perturbation theory with a field and Allen–Feldman sums in our DFT code, 6 runs (99 to 104 atoms): 450 to 639 s each on 16 vCPUs (AMD EPYC)."]}